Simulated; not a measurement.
{"material": "HfO2 with Sc on 6.25% of the cation sites and P on 6.25% of the cation sites, stress-free", "wanted": "its permittivity, stiffness and piezoelectric constants", "series": ["HfO2 with 2 Sc on cation sites and 2 X on cation sites, in a cell of 32 formula units, stress-free: the element X changes", "Fluorite oxides with 2 Sc on cation sites and 2 P on cation sites, in a cell of 32 formula units, stress-free: the host changes", "HfO2 with 2 X on cation sites and 2 P on cation sites, in a cell of 32 formula units, stress-free: the element X changes", "HfO2 with n Sc on cation sites and n P on cation sites, in a cell of 32 formula units, stress-free: the number n changes"], "method": "Plane-wave PAW DFT in our DFT code, at 0 K, in a neutral periodic cell of 32 formula units, Hf28Sc2P2O64, with a smooth cutoff centred at 570 eV (510 in HSE06). Structures were searched with the learned potential PET-MAD, and relaxed on the forces of r²SCAN+rVV10. The cations are in one fixed quasi-random arrangement. The search for the tetragonal phase leans against forms in which Hf and Zr lose their eighth bond, so such a form can lie lower. The cell's edges are relaxed and its angles held, but for the monoclinic one. Values in r²SCAN, PBEsol, LDA and HSE06 are each relaxed again in that functional, on its own lattice. Gaps are between the last filled and the first empty level on four k-points that include Γ, after a search for lower electronic states. Optical permittivities and Born charges are by perturbation theory, on k-points that our DFT code refines. The ions' harmonic response, the stiffness and the Berry phases are by finite differences on the k-point (¼, ¼, ¼), and in HSE06 on those four points.", "definitions": "Permittivities are relative and at fixed strain, stiffnesses are at fixed field, and piezoelectric constants are the proper ones. All are those of one domain, with no part from moving walls, hopping defects or a change of phase. Axes 1, 2 and 3 are x, y and z, which lie along or near each cell's a, b and c. In the polar phase a is the long axis, and c points along the polarisation as counted from the fluorite structure. The tetragonal phase has a cell like the fluorite's, and its fourfold axis is that of its largest shift, which is usually a. d33f is along c, with the plane across it clamped. A mean is a third of the trace. The effective polar frequency is that at which one vibration with all the Born charges' strength would give the ions' part of the permittivity. The shifts are means along axis 3, for a field or a strain along it, and linearity is tested only there. Coordinations are Hoppe's effective ones.", "known_errors": ["Mean errors of r²SCAN+rVV10 against measurements at room temperature, with marks that were set beforehand: monoclinic and polar fluorites' static permittivity, 17% on 4 values (mark 25%); bulk yttria-stabilised zirconia's static permittivity, 21% on 4 values (mark 20%) and 44% on 1 change with doping, which misses; doped tetragonal and cubic films' static permittivity, 41% on 6 values (mark 25%), which misses; yttria-stabilised zirconia's optical permittivity, 9% on 1 value (mark 10%).", "For HfO2 and its alloys alone, the sizes were off by these amounts: static permittivity −31 to +145% (8 values).", "For ZrO2 and its alloys alone, the sizes were off by these amounts: static permittivity −11 to +27% (6 values); optical permittivity +9% (1 value).", "Laboratories differ by up to about half on these permittivities. Stiffnesses, piezoelectric constants, strained films and uncompensated vacancies weren't checked against measurements.", "Against denser k-meshes, in one or two doped cells, the semilocal permittivities, stiffnesses and e33 moved by 0.2% at most, and the shears' e by under 2%, but the one k-point splits tetragonal HfO2's two equal principal values by up to 6%.", "In 16 polar cells VASP, along our DFT code's patterns of shifts, differed on average by 2.9% in the ions' part of ε33, 3.7% in e33 and 0.6% in C33.", "In 3 doped hafnias, the standard deviation between two or three quasi-random arrangements was 0 to 2% in the monoclinic phase's mean static permittivity, 1 to 5% in the polar one's, 18 to 39% in the tetragonal one's and 7 to 43% in e33.", "In 5 doped zirconias, the standard deviation between two or three quasi-random arrangements was 0 to 1% in the monoclinic phase's mean static permittivity, 1 to 10% in the polar one's, 2 to 7% in the tetragonal one's and 3 to 32% in e33."], "doubts": ["Some of these results are doubtful; see the notes after them."], "phases": {"polar orthorhombic (Pca2₁)": {"mean_static_permittivity": {"r²SCAN+rVV10": 24.0, "r²SCAN": 24.8, "PBEsol": 25.4, "LDA": 24.2, "HSE06": 24.3}, "static_permittivity_11_22_33": {"r²SCAN+rVV10": [19.0, 25.3, 27.7], "r²SCAN": [19.7, 26.1, 28.7], "PBEsol": [20.4, 27.6, 28.3], "LDA": [19.7, 26.8, 26.2], "HSE06": [19.4, 25.0, 28.4]}, "mean_optical_permittivity": {"r²SCAN+rVV10": 4.6, "r²SCAN": 4.57, "PBEsol": 5.0, "LDA": 5.03, "HSE06": 4.28}, "e33_C_per_m2": {"r²SCAN+rVV10": -1.42, "r²SCAN": -1.38, "PBEsol": -1.34, "LDA": -1.43, "HSE06": -1.58}, "e31_C_per_m2": {"r²SCAN+rVV10": -1.41, "r²SCAN": -1.86, "PBEsol": -1.48, "LDA": -1.05, "HSE06": -2.22}, "e32_C_per_m2": {"r²SCAN+rVV10": -1.66, "r²SCAN": -1.69, "PBEsol": -1.62, "LDA": -1.62, "HSE06": -1.7}, "e15_C_per_m2": {"r²SCAN+rVV10": -0.31, "r²SCAN": -0.49, "PBEsol": -0.33, "LDA": -0.18, "HSE06": -0.7}, "e24_C_per_m2": {"r²SCAN+rVV10": 0.8, "r²SCAN": 0.69, "PBEsol": 0.86, "LDA": 1.21, "HSE06": 0.54}, "d33_pm_per_V": {"r²SCAN+rVV10": -2.1, "r²SCAN": -1.6, "PBEsol": -1.9, "LDA": -2.6, "HSE06": -2.5}, "d31_pm_per_V": {"r²SCAN+rVV10": -3.0, "r²SCAN": -5.8, "PBEsol": -3.6, "LDA": -1.2, "HSE06": -8.8}, "d32_pm_per_V": {"r²SCAN+rVV10": -3.2, "r²SCAN": -2.8, "PBEsol": -3.5, "LDA": -4.2, "HSE06": -2.1}, "d15_pm_per_V": {"r²SCAN+rVV10": -5.7, "r²SCAN": -12.0, "PBEsol": -6.6, "LDA": -2.6, "HSE06": -29.0}, "d24_pm_per_V": {"r²SCAN+rVV10": 10.4, "r²SCAN": 8.7, "PBEsol": 12.4, "LDA": 19.3, "HSE06": 5.8}, "d33f_pm_per_V": {"r²SCAN+rVV10": -3.87, "r²SCAN": -3.81, "PBEsol": -3.85, "LDA": -3.96, "HSE06": -4.58}, "C11_C22_C33_GPa": {"r²SCAN+rVV10": [298, 358, 374], "r²SCAN": [262, 352, 362], "PBEsol": [283, 333, 352], "LDA": [327, 342, 371], "HSE06": [230, 350, 346]}, "C23_C13_C12_GPa": {"r²SCAN+rVV10": [134, 104, 120], "r²SCAN": [131, 84, 108], "PBEsol": [124, 98, 111], "LDA": [126, 118, 126], "HSE06": [123, 58, 96]}, "C44_C55_C66_GPa": {"r²SCAN+rVV10": [76, 53, 93], "r²SCAN": [74, 41, 86], "PBEsol": [70, 49, 85], "LDA": [70, 63, 95], "HSE06": [76, 26, 83]}, "Hill_bulk_and_shear_moduli_GPa": {"r²SCAN+rVV10": [192, 85], "r²SCAN": [176, 78], "PBEsol": [179, 79], "LDA": [194, 87], "HSE06": [158, 69]}, "gap_eV": {"r²SCAN+rVV10": 4.75, "r²SCAN": 4.77, "PBEsol": 4.16, "LDA": 4.16, "HSE06": 5.96}, "lattice_constants_A": {"r²SCAN+rVV10": [5.267, 5.001, 5.042], "r²SCAN": [5.292, 5.013, 5.056], "PBEsol": [5.264, 4.999, 5.039], "LDA": [5.206, 4.955, 4.995], "HSE06": [5.299, 5.016, 5.061]}, "what_explains_them_in_r²SCAN+rVV10": {"volume_per_cation_site_A3": 33.2, "density_g_per_cm3": 9.649, "by_element": {"Sc": {"coordination": 6.0, "bond_A": 2.121, "bader_charge_e": 2.13, "mean_born_charge_e": 4.0, "shift_against_O_pm_per_MV_per_cm": 0.77, "shift_against_O_pm_per_percent_of_strain": -0.76}, "Hf": {"coordination": 6.3, "bond_A": 2.113, "bader_charge_e": 2.73, "mean_born_charge_e": 5.18, "shift_against_O_pm_per_MV_per_cm": 1.07, "shift_against_O_pm_per_percent_of_strain": -1.06}, "P": {"coordination": 4.4, "bond_A": 1.617, "bader_charge_e": 3.79, "mean_born_charge_e": 4.43, "shift_against_O_pm_per_MV_per_cm": 0.22, "shift_against_O_pm_per_percent_of_strain": -0.65}, "O": {"coordination": 3.0, "bond_A": 2.046, "bader_charge_e": -1.38, "mean_born_charge_e": -2.53}}, "largest_shear_stress_that_the_held_shape_leaves_GPa": 1.7, "anions'_mean_polar_shift_A": 0.213, "effective_polar_frequency_per_cm": 285, "ions'_part_of_the_permittivity_33": {"linear": 23.1, "between fields of ±1 MV/cm": 23.2}, "with_the_ions_clamped": {"e33_C_per_m2": 0.51, "C33_GPa": 456}, "ions'_part_of_e33_C_per_m2": {"linear": -1.93, "between strains of ±0.5%": -1.93}}}, "tetragonal (P4₂/nmc)": {"mean_static_permittivity": {"r²SCAN+rVV10": 39.1, "r²SCAN": 36.1, "PBEsol": 39.1, "LDA": 45.5, "HSE06": 34.4}, "static_permittivity's_principal_values": {"r²SCAN+rVV10": [25.7, 32.5, 59.2], "r²SCAN": [25.0, 31.8, 51.5], "PBEsol": [26.9, 33.6, 57.0], "LDA": [26.2, 36.3, 73.8], "HSE06": [24.8, 30.6, 47.8]}, "mean_optical_permittivity": {"r²SCAN+rVV10": 4.6, "r²SCAN": 4.58, "PBEsol": 4.99, "LDA": 5.02, "HSE06": 4.3}, "gap_eV": {"r²SCAN+rVV10": 4.92, "r²SCAN": 4.91, "PBEsol": 4.34, "LDA": 4.35, "HSE06": 6.11}, "lattice_constants_A": {"r²SCAN+rVV10": [5.165, 5.067, 5.043], "r²SCAN": [5.183, 5.08, 5.056], "PBEsol": [5.159, 5.068, 5.044], "LDA": [5.104, 5.026, 5.0], "HSE06": [5.178, 5.083, 5.058]}, "share_of_Hf_and_Zr_with_eight_bonds_of_those_that_vacancies_allow": {"r²SCAN+rVV10": 0.46, "r²SCAN": 0.39, "PBEsol": 0.43, "LDA": 0.5, "HSE06": 0.39}, "no_value": {"r²SCAN+rVV10": "It's unstable against some strain, so nothing that rests on its stiffness is given."}, "what_explains_them_in_r²SCAN+rVV10": {"volume_per_cation_site_A3": 32.99, "density_g_per_cm3": 9.71, "by_element": {"Sc": {"coordination": 6.4, "bond_A": 2.156, "bader_charge_e": 2.14, "mean_born_charge_e": 3.97, "shift_against_O_pm_per_MV_per_cm": 9.21}, "Hf": {"coordination": 6.4, "bond_A": 2.121, "bader_charge_e": 2.74, "mean_born_charge_e": 5.21, "shift_against_O_pm_per_MV_per_cm": 5.45}, "P": {"coordination": 4.0, "bond_A": 1.56, "bader_charge_e": 3.87, "mean_born_charge_e": 4.07, "shift_against_O_pm_per_MV_per_cm": -7.34}, "O": {"coordination": 3.0, "bond_A": 2.05, "bader_charge_e": -1.38, "mean_born_charge_e": -2.53}}, "largest_shear_stress_that_the_held_shape_leaves_GPa": 0.6, "anions'_mean_tetragonal_shift_along_a_b_c_A": [0.3, 0.11, 0.01], "effective_polar_frequency_per_cm": 213, "ions'_part_of_the_permittivity_33": {"linear": 54.1, "between fields of ±1 MV/cm": 109.6}}}, "monoclinic (P2₁/c)": {"mean_static_permittivity": {"r²SCAN+rVV10": 16.8, "r²SCAN": 17.3, "PBEsol": 17.7, "LDA": 16.8, "HSE06": 16.9}, "static_permittivity's_principal_values": {"r²SCAN+rVV10": [14.2, 16.4, 20.0], "r²SCAN": [14.5, 16.8, 20.7], "PBEsol": [15.0, 17.3, 21.0], "LDA": [14.2, 16.5, 19.6], "HSE06": [14.2, 16.2, 20.2]}, "mean_optical_permittivity": {"r²SCAN+rVV10": 4.42, "r²SCAN": 4.39, "PBEsol": 4.78, "LDA": 4.81, "HSE06": 4.12}, "Hill_bulk_and_shear_moduli_GPa": {"r²SCAN+rVV10": [193, 87]}, "gap_eV": {"r²SCAN+rVV10": 4.4, "r²SCAN": 4.44, "PBEsol": 3.85, "LDA": 3.79, "HSE06": 5.62}, "lattice_constants_A": {"r²SCAN+rVV10": [5.329, 5.132, 5.134], "r²SCAN": [5.348, 5.151, 5.142], "PBEsol": [5.325, 5.132, 5.139], "LDA": [5.27, 5.079, 5.103], "HSE06": [5.351, 5.164, 5.14]}, "what_explains_them_in_r²SCAN+rVV10": {"angles_deg": [90.0, 90.0, 100.2], "volume_per_cation_site_A3": 34.55, "density_g_per_cm3": 9.273, "by_element": {"Sc": {"coordination": 5.6, "bond_A": 2.098, "bader_charge_e": 2.12, "mean_born_charge_e": 3.93, "shift_against_O_pm_per_MV_per_cm": 0.62}, "Hf": {"coordination": 6.5, "bond_A": 2.116, "bader_charge_e": 2.72, "mean_born_charge_e": 5.1, "shift_against_O_pm_per_MV_per_cm": 0.52}, "P": {"coordination": 4.0, "bond_A": 1.555, "bader_charge_e": 3.86, "mean_born_charge_e": 4.07, "shift_against_O_pm_per_MV_per_cm": 0.01}, "O": {"coordination": 3.0, "bond_A": 2.043, "bader_charge_e": -1.38, "mean_born_charge_e": -2.48}}, "largest_shear_stress_that_the_held_shape_leaves_GPa": 3.1, "effective_polar_frequency_per_cm": 347, "ions'_part_of_the_permittivity_33": {"linear": 12.7, "between fields of ±1 MV/cm": 12.7}}}}, "changes": {"from": "HfO2, stress-free", "the polar phase's mean static permittivity": {"r²SCAN+rVV10": 3.1, "r²SCAN": 3.2, "PBEsol": 3.1, "LDA": 3.1, "HSE06": 3.5, "methods_agree_on_the_sign": "yes"}, "the polar phase's e33, in C/m²": {"r²SCAN+rVV10": -0.02, "r²SCAN": -0.11, "PBEsol": 0.0, "LDA": 0.04, "HSE06": -0.28, "methods_agree_on_the_sign": "no"}, "the polar phase's d33 with its plane clamped, in pm/V": {"r²SCAN+rVV10": -0.45, "r²SCAN": -0.71, "PBEsol": -0.43, "LDA": -0.32, "HSE06": -1.47, "methods_agree_on_the_sign": "yes"}, "the tetragonal phase's mean static permittivity": {"r²SCAN+rVV10": -40.5, "r²SCAN": -86.0, "PBEsol": -46.3, "LDA": -10.7, "HSE06": -46.9, "methods_agree_on_the_sign": "yes"}, "the monoclinic phase's mean static permittivity": {"r²SCAN+rVV10": -0.5, "r²SCAN": -0.3, "PBEsol": -0.5, "LDA": -0.7, "HSE06": -0.1, "methods_agree_on_the_sign": "too close to tell"}}, "r²SCAN+rVV10_structure_of_the_polar_phase": {"cell_A": [[10.535, 0.0, 0.0], [0.0, 10.002, 0.0], [0.0, 0.0, 10.084]], "fractional_positions": {"Sc": "0.9764 0.9906 0.9978; 0.4796 0.4988 0.4979", "Hf": "0.9790 0.9978 0.4964; 0.0181 0.7651 0.7500; 0.0113 0.7626 0.2550; 0.9807 0.5039 0.9883; 0.9928 0.4961 0.5030; 0.0139 0.2538 0.7394; 0.0183 0.2606 0.2466; 0.7665 0.9934 0.7475; 0.7672 0.9965 0.2428; 0.7343 0.7570 0.0027; 0.7346 0.7607 0.5003; 0.7641 0.4961 0.2581; 0.7391 0.2682 0.9924; 0.7374 0.2865 0.5112; 0.4816 0.9729 0.9915; 0.4911 0.0022 0.5051; 0.5048 0.7392 0.7395; 0.5174 0.7637 0.2538; 0.4914 0.4822 0.0226; 0.5134 0.2536 0.7572; 0.2661 0.9871 0.7516; 0.2572 0.9945 0.2447; 0.2329 0.7480 0.0084; 0.2397 0.7623 0.5026; 0.2715 0.4884 0.7648; 0.2631 0.4954 0.2641; 0.2184 0.2398 0.9951; 0.2376 0.2628 0.5057", "P": "0.7781 0.5167 0.7453; 0.5223 0.2036 0.2192", "O": "0.8609 0.8532 0.8715; 0.8873 0.8590 0.6227; 0.8628 0.8638 0.3751; 0.8779 0.8582 0.1284; 0.9201 0.5925 0.8070; 0.8152 0.5895 0.6009; 0.9241 0.6028 0.3428; 0.8259 0.6005 0.0767; 0.8290 0.3962 0.8538; 0.9002 0.3560 0.6127; 0.8669 0.3541 0.3653; 0.9026 0.3580 0.1053; 0.9232 0.1038 0.8272; 0.8176 0.1005 0.5733; 0.9223 0.0987 0.3236; 0.8126 0.0990 0.0754; 0.6079 0.8655 0.8674; 0.6369 0.9028 0.6195; 0.6165 0.9101 0.3716; 0.6326 0.8969 0.1187; 0.6894 0.6201 0.8187; 0.5735 0.6660 0.5678; 0.6856 0.6741 0.3192; 0.5719 0.6574 0.0790; 0.5862 0.3623 0.9004; 0.6754 0.4111 0.6722; 0.6386 0.4286 0.4067; 0.6596 0.4032 0.1204; 0.6751 0.1445 0.8323; 0.5746 0.1779 0.5712; 0.6516 0.1896 0.2969; 0.5618 0.1469 0.0805; 0.3581 0.8465 0.8743; 0.3920 0.8671 0.6262; 0.3646 0.8773 0.3773; 0.3843 0.8494 0.1247; 0.4345 0.5866 0.8440; 0.3283 0.6168 0.6088; 0.4249 0.6092 0.3318; 0.3221 0.5789 0.0856; 0.3509 0.3574 0.9053; 0.3917 0.3643 0.6453; 0.3487 0.3818 0.4006; 0.4433 0.3293 0.1801; 0.4309 0.0857 0.8240; 0.3271 0.0987 0.5739; 0.4370 0.1071 0.3014; 0.3178 0.0821 0.0647; 0.1158 0.8909 0.8772; 0.1385 0.8943 0.6259; 0.1112 0.8974 0.3762; 0.1371 0.8811 0.1303; 0.1636 0.6411 0.8438; 0.0730 0.6618 0.5788; 0.1769 0.6583 0.3363; 0.0712 0.6470 0.0903; 0.0950 0.3777 0.8800; 0.1436 0.3990 0.6305; 0.1085 0.3954 0.3773; 0.1594 0.3765 0.1337; 0.1794 0.1550 0.8129; 0.0718 0.1573 0.5705; 0.1840 0.1591 0.3284; 0.0688 0.1419 0.0845"}}, "notes_on_the_results": {"doubts": ["The polar phase's softest strain has a modulus of 52 GPa in r²SCAN+rVV10, 39 GPa in r²SCAN, 48 GPa in PBEsol, 62 GPa in LDA and 24 GPa in HSE06, so the constants d that involve it are uncertain.", "In every method the tetragonal cell has distorted with the cell's own period, and only 39 to 50% of the Hf and Zr that could have eight bonds keep them. That can halve its permittivity.", "In r²SCAN+rVV10 the tetragonal cell would deform if it were wholly free, so its permittivity is only that of a held cell. The other methods weren't tested for that.", "The tetragonal phase's ions don't respond linearly to fields of ±1 MV/cm in r²SCAN+rVV10, so its linear values may hold only for much smaller ones."]}, "run_times": ["one phase's search with PET-MAD, and its r²SCAN+rVV10 relaxations in our DFT code, 6 runs (96 atoms): 239 to 2,158 s each on 8 vCPUs (AMD EPYC, Intel Xeon).", "r²SCAN+rVV10 relaxations and responses to fields and strains, for 3 phases, in our DFT code (96 atoms): 4,627 s on 16 vCPUs (Intel Xeon).", "the phases relaxed again in r²SCAN, in our DFT code, with steps from PET-MAD (96 atoms): 255 s on 8 vCPUs (Intel Xeon).", "r²SCAN relaxations and responses to fields and strains, for 3 phases, in our DFT code (96 atoms): 5,556 s on 16 vCPUs (Intel Xeon).", "the phases relaxed again in PBEsol, in our DFT code, with steps from PET-MAD (96 atoms): 335 s on 8 vCPUs (Intel Xeon).", "PBEsol relaxations and responses to fields and strains, for 3 phases, in our DFT code (96 atoms): 1,640 s on 16 vCPUs (AMD EPYC).", "the phases relaxed again in LDA, in our DFT code, with steps from PET-MAD (96 atoms): 265 s on 8 vCPUs (Intel Xeon).", "LDA relaxations and responses to fields and strains, for 3 phases, in our DFT code (96 atoms): 1,594 s on 16 vCPUs (Intel Xeon).", "HSE06 relaxations and responses to fields and strains, for 3 phases, in our DFT code (96 atoms): 548 s on one H100."]}